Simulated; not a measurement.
{"formula": "La6Co2Sb", "space_group": "Immm", "property": "plasma frequency and Fermi velocity", "method": {"name": "r²SCAN", "program": "The DFT code and BoltzTraP2 26.3.1", "known_error": "In our tests on 28 metals, its plasma frequencies missed the measured ones by 13% in the median and were mostly too high, most of all in the magnets Fe and FeSn, at 1.7 and 2.6 times the measured."}, "notes": ["BoltzTraP2 interpolated the bands from 3375 irreducible k-points. The sums over the Fermi surface are at 300 K, without spin–orbit coupling. The plasma frequency is Drude's, unscreened. All electrons are taken to have one mean free path λ, which isn't calculated. Correlations that make electrons heavier are left out.", "The remaining notes are on the crystal's structure and ground state.", "r²SCAN puts the magnetic metals Cr, Fe and Co too low in energy beside many of their compounds, so one that has been made can seem unstable, most of all where that element is among its competing phases."], "caution": "The crystal's structure or ground state is in some doubt; see the notes after the results.", "structure": {"cell": {"a": 9.336, "b": 10.431, "c": 10.923}, "sites": [["La", "8l", 0, 0.2005, 0.277], ["La", "8m", 0.3053, 0, 0.3262], ["La", "8n", 0.1927, 0.1734, 0], ["Co", "4g", 0, 0.3646, 0], ["Co", "4i", 0, 0, 0.1404], ["Sb", "2b", 0, 0.5, 0.5], ["Sb", "2c", 0.5, 0.5, 0]], "relaxed_in": "r²SCAN", "starting_structure": "a calculated one from the Alexandria database"}, "values": {"plasma_frequency_eV": 1.98, "rms_fermi_velocity_1e5_m_per_s": 2.31, "resistivity_times_mean_free_path_1e-16_ohm_m2": 31.3, "lowest_plasma_frequency_eV": 1.89, "highest_plasma_frequency_eV": 2.13, "resistivity_times_mean_free_path_along_best_axis_1e-16_ohm_m2": 27.8, "resistivity_times_mean_free_path_along_worst_axis_1e-16_ohm_m2": 36.3}, "ground_state": {"method": "r²SCAN", "program": "dft", "energy_above_hull_meV_per_atom": 127, "magnetic_order": "none"}, "notes_on_the_results": {"notes": ["The plasma frequency is 2.13 eV along b, 1.91 along c and 1.89 along a, with a root mean square of 1.98. On their own k-mesh, these sums have 0.83 states per eV and atom at the Fermi level.", "The resistivity times λ is 27.8 × 10⁻¹⁶ Ω m² along b, 30.9 along c and 36.3 along a, with a harmonic mean of 31.3.", "The remaining notes are on the crystal's structure and ground state.", "Started from a learned potential's guess instead, DFT relaxes the crystal into another form, with space group Immm and 29.80 Å³ per atom, which is 5 meV per atom lower, and which the energy above the hull doesn't count."]}, "run_times": {"this_property": ["r²SCAN single point with band energies, 15 runs (18 atoms, 96 k-points): from 49 s (bands at 30 k-points) to 4.9 min (bands at 844 k-points) on 16 vCPUs (Intel Xeon), summing to 45 min.", "BoltzTraP2, band interpolation and Boltzmann transport, 5 runs (18 atoms, 12 bands): from 2 s (30 irreducible k-points) to 9 s (1,148 irreducible k-points) on 4 vCPUs (AMD EPYC), summing to 20 s.", "BoltzTraP2, band interpolation and Boltzmann transport (18 atoms, 12 bands, 3,375 irreducible k-points): 42 s on 32 vCPUs (Intel Xeon).", "Together these used 12 vCPU-hours."]}}